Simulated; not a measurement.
{"formula": "Pa2InSb3", "space_group": "P-4m2", "property": "plasma frequency and Fermi velocity", "method": {"name": "r²SCAN+rVV10", "program": "The DFT code and BoltzTraP2 26.3.1", "known_error": "In our tests on 28 metals, its plasma frequencies missed the measured ones by 13% in the median and were mostly too high, most of all in the magnets Fe and FeSn, at 1.7 and 2.6 times the measured."}, "notes": ["BoltzTraP2 interpolated the bands from 798 irreducible k-points. The sums over the Fermi surface are at 300 K, without spin–orbit coupling. The plasma frequency is Drude's, unscreened. All electrons are taken to have one mean free path λ, which isn't calculated. Correlations that make electrons heavier are left out.", "In reality an actinide's 5f bands are much changed by spin–orbit coupling and by correlation, which are left out, so these figures are only a rough guide wherever those bands reach the Fermi level.", "The remaining notes are on the crystal's structure and ground state.", "Few compounds of Pa have been made, so a missing competing phase is likelier than usual.", "DFT can miss strong correlation in the 5f bands of protactinium, so the real states at the Fermi level may be quite different."], "values": {"plasma_frequency_eV": 1.44, "rms_fermi_velocity_1e5_m_per_s": 2.09, "resistivity_times_mean_free_path_1e-16_ohm_m2": 57.0, "lowest_plasma_frequency_eV": 1.29, "highest_plasma_frequency_eV": 1.7, "resistivity_times_mean_free_path_along_best_axis_1e-16_ohm_m2": 49.6, "resistivity_times_mean_free_path_along_worst_axis_1e-16_ohm_m2": 61.6}, "structure": {"cell": {"a": 4.292, "c": 8.728}, "sites": [["Pa", "2g", 0, 0.5, 0.2839], ["In", "1a", 0, 0, 0], ["Sb", "1b", 0.5, 0.5, 0], ["Sb", "2g", 0, 0.5, 0.6433]], "relaxed_in": "r²SCAN+rVV10", "starting_structure": "a calculated one from the Open Quantum Materials Database"}, "ground_state": {"method": "r²SCAN+rVV10", "program": "dft", "energy_above_hull_meV_per_atom": 0, "magnetic_order": "none"}, "notes_on_the_results": {"notes": ["The plasma frequency is 1.29 eV in the ab plane and 1.70 along c, with a root mean square of 1.44. On their own k-mesh, these sums have 0.49 states per eV and atom at the Fermi level.", "The resistivity times λ is 61.6 × 10⁻¹⁶ Ω m² in the ab plane and 49.6 along c, with a harmonic mean of 57.0.", "The remaining notes are on the crystal's structure and ground state.", "Spin–orbit coupling takes the ground state's density of states at the Fermi level from 0.50 to 0.62 per eV per atom."]}, "run_times": {"this_property": ["r²SCAN+rVV10 single point with band energies, 2 runs (6 atoms, 294 k-points): 24 s (bands at 60 k-points) and 28 s (bands at 126 k-points) on 4 vCPUs (Intel Xeon).", "r²SCAN+rVV10 single point with band energies, 5 runs (6 atoms, 294 k-points): from 8 s to 47 s (both of those: bands at 320 k-points) on 16 vCPUs, summing to 1.9 min.", "BoltzTraP2, band interpolation and Boltzmann transport, 4 runs (6 atoms, 6 bands): from 5 s (60 irreducible k-points) to 7 s (798 irreducible k-points) on 4 vCPUs (AMD EPYC), summing to 24 s.", "Together these used 35 vCPU-minutes."]}}